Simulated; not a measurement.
{"formula": "KLi3TiO4", "space_group": "P-1", "property": "band gap", "method": {"name": "HSE06, without phonons or spin–orbit coupling, but for the values that name the coupling", "program": "dft"}, "notes": ["HSE06's band edges were sought on its k-mesh, at points where the ground state's bands lie at or near their edges, and where its own levels pointed to a narrower gap. So a place that symmetry doesn't fix is usually taken from those bands, and is only rough.", "Coordinates of k are in the reciprocal axes of the conventional cell."], "values": {"band_gap_eV": 6.46, "gap_type": "indirect", "valence_top_at": "near k = (0.14, 0.31, 0.52)", "conduction_bottom_at": "Γ", "least_direct_gap_eV": 6.52, "least_direct_gap_at": "Γ", "band_gap_with_spin_orbit_eV": 6.45}, "structure": {"cell": {"a": 5.892, "b": 7.509, "c": 9.995, "alpha": 83.3, "beta": 76.51, "gamma": 79.53}, "sites": [["K", "2i", -0.0049, 0.3806, 0.3866], ["K", "2i", 0.0373, 0.1385, 0.1272], ["Li", "2i", 0.1893, 0.4489, 0.8979], ["Li", "2i", 0.1753, 0.9445, 0.3969], ["Li", "2i", 0.1888, 0.1831, 0.6467], ["Li", "2i", 0.4373, 0.0487, 0.8777], ["Li", "2i", 0.4616, 0.5694, 0.3747], ["Li", "2i", 0.466, 0.3113, 0.1176], ["Ti", "2i", 0.1678, 0.7007, 0.1485], ["Ti", "2i", 0.4492, 0.7952, 0.632], ["O", "2i", 0.141, 0.2052, 0.8485], ["O", "2i", 0.1765, 0.7066, 0.3291], ["O", "2i", 0.1867, 0.9438, 0.5921], ["O", "2i", 0.1859, 0.4753, 0.0921], ["O", "2i", 0.3536, 0.6121, 0.7581], ["O", "2i", 0.3631, 0.8397, 0.0294], ["O", "2i", 0.3746, 0.3332, 0.5111], ["O", "2i", 0.3813, 0.102, 0.2766]], "relaxed_in": "r²SCAN", "starting_structure": "a calculated one from the Materials Project"}, "ground_state": {"method": "r²SCAN", "program": "dft", "energy_above_hull_meV_per_atom": 0, "band_gap_eV": 5.3, "magnetic_order": "none"}, "notes_on_the_results": {"notes": ["The gap with spin–orbit coupling is HSE06's, less the 0.01 eV that the coupling takes from the gap in r²SCAN on this structure."], "on_the_method": {"known_error": "In our tests on 35 oxides of early transition metals to which it gave over 4 eV, HSE06's gap was always wider than the measured one, mostly an edge of absorption, by 1.0 eV on average."}}, "run_times": {"this_property": ["HSE06 single point with band energies (36 atoms, 18 k-points, bands at 9 k-points): 62 s on 16 vCPUs (Intel Xeon).", "r²SCAN+SOC single point with band energies (36 atoms, 24 k-points, with a search for the band edges over many further k-points): 47 s on 16 vCPUs (Intel Xeon).", "Together these used 29 vCPU-minutes.", "Of these, the runs added for a study of the band edges with spin–orbit coupling (methods run: r²SCAN+SOC) used 13 vCPU-minutes.", "A calculation may also rest on runs that weren't added for it."]}}